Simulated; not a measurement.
{"formula": "ScRhP", "space_group": "P2_1/m", "property": "electric field gradients and quadrupole couplings", "method": {"name": "r²SCAN", "program": "dft", "known_error": "In our tests on 74 crystals, 83 quadrupole couplings of various elements lay typically 10% from the measured ones, and within 25% four times in five, though small ones can be far off."}, "notes": ["The gradients are for atoms at rest. Vzz is the tensor's principal value of largest size. A coupling is the size of eQVzz/h, for the isotope's tabulated quadrupole moment Q (Stone, IAEA, INDC(NDS)-0833, 2021). A site's number counts its element's sites in the structure's order."], "caution": "The crystal's structure or ground state is in some doubt; see the notes after the results.", "structure": {"cell": {"a": 6.497, "b": 3.74, "c": 11.189, "beta": 90.93}, "sites": [["Sc", "2e", 0.0245, 0.25, 0.2088], ["Sc", "2e", 0.5338, 0.25, 0.1176], ["Sc", "2e", 0.6515, 0.25, 0.4209], ["Rh", "2e", 0.0087, 0.25, 0.5936], ["Rh", "2e", 0.1544, 0.25, 0.9584], ["Rh", "2e", 0.6388, 0.25, 0.7056], ["P", "2e", 0.2329, 0.25, 0.4173], ["P", "2e", 0.2704, 0.25, 0.7504], ["P", "2e", 0.7624, 0.25, 0.9184]], "relaxed_in": "r²SCAN", "starting_structure": "a calculated one from the Alexandria database"}, "values": {"sites": {"Sc1": {"Vzz_1e21_V_per_m2": -2.05, "asymmetry": 0.72, "Vzz_axis": "at 21° to its shortest bond (to P)", "isotope": "45Sc", "quadrupole_coupling_size_MHz": 10.9, "highest_NQR_line_MHz": 2.21}, "Sc2": {"Vzz_1e21_V_per_m2": 0.52, "asymmetry": 0.53, "Vzz_axis": "at 51° to its shortest bond (to P)", "isotope": "45Sc", "quadrupole_coupling_size_MHz": 2.79, "highest_NQR_line_MHz": 0.58}, "Sc3": {"Vzz_1e21_V_per_m2": -1.39, "asymmetry": 0.62, "Vzz_axis": "towards a neighbouring P", "isotope": "45Sc", "quadrupole_coupling_size_MHz": 7.42, "highest_NQR_line_MHz": 1.52}, "Rh1": {"Vzz_1e21_V_per_m2": -5.93, "asymmetry": 0.12}, "Rh2": {"Vzz_1e21_V_per_m2": 4.82, "asymmetry": 0.78}, "Rh3": {"Vzz_1e21_V_per_m2": -4.05, "asymmetry": 0.24}, "P1": {"Vzz_1e21_V_per_m2": -3.09, "asymmetry": 0.34}, "P2": {"Vzz_1e21_V_per_m2": -3.03, "asymmetry": 0.3}, "P3": {"Vzz_1e21_V_per_m2": 2.56, "asymmetry": 0.39}}}, "ground_state": {"method": "r²SCAN", "program": "dft", "energy_above_hull_meV_per_atom": 8, "magnetic_order": "none"}, "notes_on_the_results": {"notes": ["At Rh1, Rh2, Rh3, P1, P2 and P3, a coarser mesh of k-points may change the gradient by up to a quarter, or by 0.04 × 10²¹ V/m² where it is small.", "The remaining notes are on the crystal's structure and ground state.", "The crystal lies 8 meV per atom above another structure of this formula, one built by analogy with a form of ScCoP, in space group Pnma."]}, "run_times": {"this_property": ["r²SCAN single point with electric field gradients, 2 runs (18 atoms): 24 s (336 k-points) and 44 s (672 k-points) on 16 vCPUs (Intel Xeon)."]}}